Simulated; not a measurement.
{"formula": "C18H34MnN4O14", "space_group": "P-1", "property": "electric field gradients and quadrupole couplings", "method": {"name": "r²SCAN+rVV10", "program": "dft", "known_error": "In our tests on 74 crystals, none a known magnet or with a U, 83 quadrupole couplings lay typically 10% from the measured ones, but small ones can be far off, and in four salts with nearly degenerate d orbitals Fe's Mössbauer splittings were mostly 1.6 to 3 times too large."}, "notes": ["The gradients are for atoms at rest. Vzz is the tensor's principal value of largest size. A coupling is the size of eQVzz/h, for the isotope's tabulated quadrupole moment Q (Stone, IAEA, INDC(NDS)-0833, 2021). A site's number counts its element's sites in the structure's order.", "The gradients are those of the magnetic state, whose order, uneven filling of the orbitals or slight distortion can give a site a gradient or an asymmetry that the structure's symmetry forbids. Where it makes a site's atoms differ, the largest is given. An NQR line leaves out the hyperfine field of that order, which would split it.", "Our tests had no ²H, and no ¹⁴N in a molecule. Where water or a CH₃, NH₃ or NH₄ group turns, a measured coupling is an average, and can be far smaller.", "The remaining notes are on the crystal's structure and ground state.", "Without a U, the gap in r²SCAN+rVV10 of a compound with moments on an open d shell can be several times too narrow.", "r²SCAN+rVV10 can choose the wrong magnetic order, or give one to a crystal that really has none."], "caution": "Some of these results are doubtful; see the notes after them.", "values": {"sites": {"N1": {"Vzz_1e21_V_per_m2": -4.34, "asymmetry": 0.68, "isotope": "14N", "quadrupole_coupling_size_MHz": 2.14, "highest_NQR_line_MHz": 1.97}, "N2": {"Vzz_1e21_V_per_m2": -6.28, "asymmetry": 0.6, "isotope": "14N", "quadrupole_coupling_size_MHz": 3.1, "highest_NQR_line_MHz": 2.79}, "H1": {"Vzz_1e21_V_per_m2": 2.73, "asymmetry": 0.01, "isotope": "2H", "quadrupole_coupling_size_MHz": 0.189, "highest_NQR_line_MHz": 0.142}, "H2": {"Vzz_1e21_V_per_m2": 2.85, "asymmetry": 0.09, "isotope": "2H", "quadrupole_coupling_size_MHz": 0.197, "highest_NQR_line_MHz": 0.152}, "H3": {"Vzz_1e21_V_per_m2": 2.79, "asymmetry": 0.03, "isotope": "2H", "quadrupole_coupling_size_MHz": 0.193, "highest_NQR_line_MHz": 0.146}, "H4": {"Vzz_1e21_V_per_m2": 2.57, "asymmetry": 0.22, "isotope": "2H", "quadrupole_coupling_size_MHz": 0.178, "highest_NQR_line_MHz": 0.143}, "H5": {"Vzz_1e21_V_per_m2": 2.81, "asymmetry": 0.09, "isotope": "2H", "quadrupole_coupling_size_MHz": 0.195, "highest_NQR_line_MHz": 0.15}, "H6": {"Vzz_1e21_V_per_m2": 2.79, "asymmetry": 0.02, "isotope": "2H", "quadrupole_coupling_size_MHz": 0.193, "highest_NQR_line_MHz": 0.146}, "H7": {"Vzz_1e21_V_per_m2": 2.75, "asymmetry": 0.21, "isotope": "2H", "quadrupole_coupling_size_MHz": 0.19, "highest_NQR_line_MHz": 0.153}, "H8": {"Vzz_1e21_V_per_m2": 3.31, "asymmetry": 0.13, "isotope": "2H", "quadrupole_coupling_size_MHz": 0.229, "highest_NQR_line_MHz": 0.179}, "H9": {"Vzz_1e21_V_per_m2": 2.85, "asymmetry": 0.2, "isotope": "2H", "quadrupole_coupling_size_MHz": 0.197, "highest_NQR_line_MHz": 0.157}, "H10": {"Vzz_1e21_V_per_m2": 2.87, "asymmetry": 0.1, "isotope": "2H", "quadrupole_coupling_size_MHz": 0.199, "highest_NQR_line_MHz": 0.154}, "H11": {"Vzz_1e21_V_per_m2": 2.81, "asymmetry": 0.04, "isotope": "2H", "quadrupole_coupling_size_MHz": 0.194, "highest_NQR_line_MHz": 0.148}, "H12": {"Vzz_1e21_V_per_m2": 2.84, "asymmetry": 0.13, "isotope": "2H", "quadrupole_coupling_size_MHz": 0.196, "highest_NQR_line_MHz": 0.154}, "H13": {"Vzz_1e21_V_per_m2": 3.13, "asymmetry": 0.14, "isotope": "2H", "quadrupole_coupling_size_MHz": 0.217, "highest_NQR_line_MHz": 0.17}, "H14": {"Vzz_1e21_V_per_m2": 3.05, "asymmetry": 0.11, "isotope": "2H", "quadrupole_coupling_size_MHz": 0.211, "highest_NQR_line_MHz": 0.164}, "H15": {"Vzz_1e21_V_per_m2": 2.75, "asymmetry": 0.03, "isotope": "2H", "quadrupole_coupling_size_MHz": 0.19, "highest_NQR_line_MHz": 0.144}, "H16": {"Vzz_1e21_V_per_m2": 3.23, "asymmetry": 0.1, "isotope": "2H", "quadrupole_coupling_size_MHz": 0.223, "highest_NQR_line_MHz": 0.173}, "H17": {"Vzz_1e21_V_per_m2": 3.06, "asymmetry": 0.13, "isotope": "2H", "quadrupole_coupling_size_MHz": 0.211, "highest_NQR_line_MHz": 0.165}, "Mn": {"Vzz_1e21_V_per_m2": -3.0, "asymmetry": 0.61, "Vzz_axis": "at 23° to its shortest bond (to O)", "isotope": "55Mn", "quadrupole_coupling_size_MHz": 23.9, "highest_NQR_line_MHz": 6.74}, "C1": {"Vzz_1e21_V_per_m2": -0.76, "asymmetry": 0.31}, "C2": {"Vzz_1e21_V_per_m2": 3.75, "asymmetry": 0.26}, "C3": {"Vzz_1e21_V_per_m2": -3.39, "asymmetry": 0.6}, "C4": {"Vzz_1e21_V_per_m2": 3.71, "asymmetry": 0.21}, "C5": {"Vzz_1e21_V_per_m2": 1.85, "asymmetry": 0.18}, "C6": {"Vzz_1e21_V_per_m2": -2.76, "asymmetry": 0.87}, "C7": {"Vzz_1e21_V_per_m2": 4.17, "asymmetry": 0.15}, "C8": {"Vzz_1e21_V_per_m2": 1.46, "asymmetry": 0.71}, "C9": {"Vzz_1e21_V_per_m2": 0.83, "asymmetry": 0.33}, "O1": {"Vzz_1e21_V_per_m2": -11.4, "asymmetry": 0.79, "isotope": "17O", "quadrupole_coupling_size_MHz": 7.06, "highest_NQR_line_MHz": 1.93}, "O2": {"Vzz_1e21_V_per_m2": -12.3, "asymmetry": 0.68, "isotope": "17O", "quadrupole_coupling_size_MHz": 7.62, "highest_NQR_line_MHz": 2.13}, "O3": {"Vzz_1e21_V_per_m2": -12.7, "asymmetry": 0.51, "isotope": "17O", "quadrupole_coupling_size_MHz": 7.87, "highest_NQR_line_MHz": 2.26}, "O4": {"Vzz_1e21_V_per_m2": -11.7, "asymmetry": 0.65, "isotope": "17O", "quadrupole_coupling_size_MHz": 7.22, "highest_NQR_line_MHz": 2.03}, "O5": {"Vzz_1e21_V_per_m2": -12.5, "asymmetry": 0.82, "isotope": "17O", "quadrupole_coupling_size_MHz": 7.72, "highest_NQR_line_MHz": 2.1}, "O6": {"Vzz_1e21_V_per_m2": -11.8, "asymmetry": 0.77, "isotope": "17O", "quadrupole_coupling_size_MHz": 7.3, "highest_NQR_line_MHz": 2.0}, "O7": {"Vzz_1e21_V_per_m2": -11.3, "asymmetry": 0.91, "isotope": "17O", "quadrupole_coupling_size_MHz": 7.02, "highest_NQR_line_MHz": 1.88}}}, "structure": {"cell": {"a": 7.354, "b": 9.079, "c": 10.264, "alpha": 92.57, "beta": 93.94, "gamma": 112.63}, "sites": [["N", "2i", 0.1835, 0.9681, 0.3709], ["N", "2i", 0.2545, 0.1927, 0.5125], ["H", "2i", 0.0755, 0.6629, 0.9356], ["H", "2i", 0.1146, 0.7693, 0.2433], ["H", "2i", 0.1375, 0.5092, 0.1207], ["H", "2i", 0.1444, 0.0286, 0.2981], ["H", "2i", 0.1908, 0.6079, 0.4153], ["H", "2i", 0.1803, 0.5995, 0.6836], ["H", "2i", 0.233, 0.2541, 0.4352], ["H", "2i", 0.3288, 0.9112, 0.0537], ["H", "2i", 0.3203, 0.2548, 0.6004], ["H", "2i", 0.3269, 0.0163, 0.6917], ["H", "2i", 0.3508, 0.7796, 0.7689], ["H", "2i", 0.3665, 0.6593, 0.9922], ["H", "2i", 0.3968, 0.0922, 0.0199], ["H", "2i", 0.3933, 0.4112, 0.7974], ["H", "2i", 0.4295, 0.6733, 0.6517], ["H", "2i", 0.415, 0.5425, 0.2776], ["H", "2i", 0.4664, 0.731, 0.1314], ["Mn", "1a", 0, 0, 0], ["C", "2i", 0.0846, 0.3826, 0.089], ["C", "2i", 0.1208, 0.2905, 0.2013], ["C", "2i", 0.1649, 0.8154, 0.3439], ["C", "2i", 0.1737, 0.3589, 0.9639], ["C", "2i", 0.2053, 0.7296, 0.4392], ["C", "2i", 0.242, 0.0435, 0.4931], ["C", "2i", 0.2659, 0.802, 0.5686], ["C", "2i", 0.2836, 0.9572, 0.5939], ["C", "2i", 0.3089, 0.7097, 0.6746], ["O", "2i", 0.0489, 0.1392, 0.1867], ["O", "2i", 0.1318, 0.2185, 0.9153], ["O", "2i", 0.2183, 0.3699, 0.3042], ["O", "2i", 0.2813, 0.4812, 0.9113], ["O", "2i", 0.2935, 1.0049, 0.0589], ["O", "2i", 0.4177, 0.7612, 0.0487], ["O", "2i", 0.4691, 0.3655, 0.7442]], "relaxed_in": "r²SCAN+rVV10", "starting_structure": "a measured one from the Crystallography Open Database"}, "ground_state": {"method": "r²SCAN+rVV10", "program": "dft", "energy_above_hull_meV_per_atom": 94, "magnetic_order": "ferromagnetic", "kind_of_order_is_decided_in_this_method": false}, "notes_on_the_results": {"notes": ["By Löwdin's projections, Mn's d orbitals hold 5.23 electrons, and dxy + dx²−y² − (dxz + dyz)/2 − dz² is −0.02, with z along the axis of Vzz. These counts move charge from anions to cations, so they compare only between sites with like neighbours, and to about 0.03 electron. A positive imbalance makes Vzz more positive, but uneven p orbitals, which aren't counted, often outweigh it.", "Where the asymmetry is near 1, Vzz's sign and axis say little.", "The remaining notes are on the crystal's structure and ground state.", "Its volume ends 6% smaller than in the measured structure from which it began. The calculation leaves out thermal and zero-point expansion.", "The magnetic order is undecided, since the lowest states are too close to rank with confidence. The spins lie 7.4 Å or more apart and hardly couple, so they would be paramagnetic at all but the lowest temperatures."]}, "run_times": {"this_property": ["r²SCAN+rVV10 single point with electric field gradients (71 atoms, 72 k-points, spin-polarised): 96 s on 16 vCPUs (AMD EPYC).", "r²SCAN+rVV10 single point (71 atoms, 72 k-points, spin-polarised): 2.7 min on 16 vCPUs (Intel Xeon).", "Together these used 69 vCPU-minutes."]}}